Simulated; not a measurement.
{"material": "amorphous SiO₂/largely crystalline HfO₂ with an oxide layer of 75% Ce and 25% Ta", "family": "dipole layers between amorphous silica and largely crystalline hafnia", "design": {"dopant": "Ce", "codopant": "Ta", "share": 25}, "added_cations_1e14_per_cm2": {"Ce": 5.44, "Ta": 1.81}, "method": "Learned potentials made this structure. NEP89 quenched the two films, and PET-MAD relaxed them, and then, with every mass set to 25 u, melted the middle of the stack at 5000 K, held it at 3200 K for 4.5 ps, cooled it to 1400 K in 9 ps and then to 100 K, and relaxed it. r²SCAN at 500 eV (PAW, Γ point, dipole correction) then relaxed it for up to 12 steps, towards 0.12 eV/Å. Atoms tagged 0 stayed where the potentials put them, and those tagged 2 moved as one body. The undoped stacks' and crystalline oxides' values were calculated beforehand in the DFT code, with the same PAW files. A threshold shift is the vacuum step of a blank, which is the same stack with a layer of HfO₂, less this stack's.", "check_against_measurements": "This method missed its check: for six elements, differences between mean shifts were 0.32 V off, where 0.25 was allowed and predicting no change gives 0.44. That supports a large change's direction, and not its size. The other quantities are unchecked. No measured shift was compared for Ce.", "limits": "There is no silicon channel, gate metal or fixed charge, and the layer was put at the interface by hand. The potentials have no explicit long-range electrostatics. PET-MAD's energies favour large dipoles more than r²SCAN's do, so it probably exaggerates differences between layers. The slab's free faces can set its gap. The melt's height is fixed by an assumed volume for each oxide, which the added thickness mostly repeats.", "note": "This is one small glass. Its step scatters from glass to glass by 0.6 to 1.2 V, depending on the layer, so only the mean of many is a prediction. A state's shares are as the DFT code divides it among the atoms, and another division would give other shares.", "zero_of_the_shifts": "The blank only adds HfO₂ to HfO₂, which should shift nothing, yet its vacuum step lies 0.26 ± 0.05 V from that of the stack with no layer, for an unknown cause. So the zero of these shifts is unsure by about that much, and those from the blank were mostly more negative than the measured ones.", "threshold_shift_of_all_cells_V": {"mean": -0.373, "standard_error": 0.055, "cells": 120, "mean_from_the_stack_with_no_layer": -0.098}, "r2SCAN": {"vacuum_step_hafnia_less_silica_eV": -0.5, "slab_gap_eV": 0.833, "highest_filled_state_shares": {"O": 0.95, "Si": 0.0, "Hf": 0.05, "Ce": 0.0, "Ta": 0.0}, "lowest_empty_state_shares": {"O": 0.04, "Si": 0.0, "Hf": 0.0, "Ce": 0.96, "Ta": 0.0}, "threshold_shift_V": -1.329, "largest_force_left_eV_per_angstrom": 0.116, "dopants": {"Ce": {"effective_coordination_number": 5.48, "oxygen_bond_angstrom": 2.279, "share_of_its_oxygens_on_Si": 0.32, "share_of_its_oxygens_on_Hf": 0.71}, "Ta": {"effective_coordination_number": 5.05, "oxygen_bond_angstrom": 1.937, "share_of_its_oxygens_on_Si": 0.73, "share_of_its_oxygens_on_Hf": 0.27}}, "Si_O_Si_bridges": 40, "oxygens_on_one_Si": 16, "O_O_bonds": 0}, "structure_from_the_learned_potentials": {"cell_angstrom": [10.5, 10.5, 30.0], "elements": "O O Si O O Si O O O O Si Si O Si O O Si Si Si O Si O O O Si Si O O O O Si Si O O O O Si O O O O O Si O Si Si O Si O O O O Si O O O O O O O O Si O Si Si Si O O Si O O O O O Hf O O O O O O Hf Hf Hf Hf O Hf Hf O O O O O O O Hf O Hf O O O O O O Hf O Hf Hf O O Hf O Hf O O O O O Hf Hf Hf O O Hf O O O Hf O O O Hf Hf O O Hf O O O O Hf Hf O O Ce O O Ce O O O O O O O O O Ce Ce O Ta O O Ce Ce O Ta O O", "tags": "1001110011011110011100101001010001101000000101000011000101100111111101012112212121111221111122222121122112221122212211111111222211122122121122221111111111111111111111111", "positions_angstrom": [[1.166, 2.626, 17.128], [4.109, 6.675, 7.587], [1.584, 4.051, 8.111], [2.531, 6.3, 12.246], [6.695, 3.295, 10.737], [9.849, 4.916, 12.78], [2.352, 7.379, 5.834], [8.678, 5.124, 7.728], [3.633, 2.059, 10.178], [9.024, 3.5, 9.813], [1.629, 8.667, 6.555], [4.324, 3.615, 16.114], [8.609, 1.299, 11.171], [1.19, 9.187, 9.596], [5.858, 10.211, 12.939], [1.655, 8.47, 8.181], [7.398, 9.168, 8.644], [1.111, 6.959, 11.87], [6.386, 9.752, 14.452], [2.655, 3.26, 12.265], [3.836, 0.393, 6.412], [2.869, 3.189, 7.643], [4.458, 3.027, 14.585], [0.127, 3.354, 7.946], [6.043, 6.891, 12.459], [7.943, 5.652, 6.364], [7.91, 9.407, 5.544], [1.243, 7.962, 10.631], [6.96, 10.434, 7.723], [2.263, 10.353, 9.85], [5.672, 6.67, 8.007], [6.789, 10.482, 6.103], [5.194, 10.15, 5.862], [10.271, 9.986, 9.831], [4.976, 7.927, 11.797], [5.534, 3.272, 6.769], [9.032, 10.231, 10.889], [0.074, 8.82, 6.067], [6.182, 8.06, 8.703], [6.534, 6.389, 6.676], [7.602, 4.289, 5.491], [2.514, 9.981, 6.16], [3.943, 3.288, 6.413], [4.787, 10.218, 10.444], [9.007, 8.393, 6.269], [4.734, 9.517, 11.913], [3.984, 0.674, 8.018], [2.973, 6.073, 6.581], [8.116, 2.613, 7.394], [3.692, 1.853, 5.658], [8.846, 3.694, 12.345], [1.929, 4.111, 9.734], [9.042, 3.619, 8.242], [3.614, 4.779, 5.759], [7.008, 1.477, 5.458], [6.579, 5.824, 11.386], [8.846, 6.849, 5.717], [0.094, 5.714, 11.556], [5.337, 4.864, 16.217], [8.65, 8.45, 7.868], [5.913, 5.393, 8.975], [3.679, 0.566, 9.598], [5.723, 0.379, 15.421], [8.255, 2.886, 11.071], [3.067, 3.469, 10.713], [5.902, 4.708, 10.448], [7.269, 7.812, 12.927], [4.352, 4.486, 10.841], [7.038, 2.917, 6.228], [7.741, 9.58, 10.144], [1.665, 5.462, 7.332], [3.091, 0.312, 18.359], [0.452, 6.014, 24.535], [2.823, 4.288, 16.021], [2.548, 7.871, 20.48], [8.092, 7.755, 22.527], [5.372, 0.76, 22.722], [9.011, 6.109, 13.475], [8.136, 2.504, 24.481], [0.41, 0.166, 18.217], [0.446, 2.514, 24.541], [1.801, 0.7, 16.893], [9.37, 6.466, 16.924], [1.445, 4.639, 17.599], [0.166, 2.901, 15.374], [0.445, 9.517, 24.542], [6.844, 4.255, 24.108], [5.258, 6.666, 19.314], [9.262, 8.218, 18.11], [8.449, 5.873, 18.6], [9.082, 9.634, 20.71], [3.971, 2.613, 20.851], [8.092, 4.253, 22.523], [8.136, 9.5, 24.487], [5.371, 4.26, 22.718], [1.594, 7.765, 24.113], [0.121, 0.762, 22.725], [0.009, 0.698, 20.102], [2.842, 7.771, 22.526], [9.77, 7.85, 15.396], [3.19, 6.761, 15.027], [8.092, 0.752, 22.529], [5.371, 7.763, 22.72], [1.834, 1.646, 14.9], [3.2, 0.625, 20.38], [0.119, 7.765, 22.726], [4.256, 2.511, 23.008], [6.842, 7.756, 24.111], [1.51, 9.724, 20.473], [9.525, 2.413, 20.939], [1.592, 0.765, 24.116], [8.141, 5.999, 24.482], [9.507, 2.509, 23.01], [1.568, 1.985, 20.313], [5.695, 2.508, 24.535], [2.887, 9.516, 24.486], [9.337, 1.548, 15.738], [8.79, 1.093, 18.859], [1.99, 4.165, 20.544], [8.619, 7.668, 19.994], [5.078, 3.03, 19.219], [1.578, 6.143, 20.519], [0.572, 7.758, 13.208], [7.258, 0.534, 19.937], [2.843, 4.263, 22.522], [2.892, 6.015, 24.477], [2.89, 2.518, 24.484], [9.509, 6.009, 23.009], [10.105, 4.55, 16.459], [3.23, 9.987, 15.887], [0.994, 6.59, 17.119], [9.505, 9.512, 23.013], [6.841, 0.755, 24.113], [5.402, 6.019, 13.682], [5.699, 6.009, 24.532], [4.259, 6.012, 23.004], [3.635, 7.905, 18.806], [0.121, 4.26, 22.724], [6.7, 7.812, 19.974], [5.534, 7.4, 17.331], [1.597, 4.262, 24.111], [4.255, 9.512, 23.011], [5.694, 9.508, 24.539], [2.842, 0.769, 22.529], [3.157, 4.906, 13.64], [9.274, 6.032, 20.947], [5.586, 8.416, 14.924], [8.599, 4.143, 19.995], [0.63, 9.857, 15.912], [3.083, 4.27, 18.885], [6.989, 9.996, 18.128], [7.623, 6.451, 15.792], [4.608, 2.54, 17.275], [3.353, 9.924, 12.673], [4.058, 9.413, 20.978], [9.324, 9.432, 12.258], [5.958, 4.798, 19.198], [9.081, 10.239, 16.928], [1.687, 8.042, 15.43], [4.147, 6.286, 20.903], [9.046, 8.049, 13.625], [6.922, 2.53, 19.988], [7.982, 9.53, 14.686], [4.929, 9.775, 17.517], [3.717, 0.95, 14.149], [0.441, 4.246, 13.792], [5.83, 6.619, 15.645], [5.24, 0.794, 19.445], [0.368, 4.22, 19.268]]}, "structure_after_r2SCAN": {"cell_angstrom": [10.5, 10.5, 30.0], "elements": "O O Si O O Si O O O O Si Si O Si O O Si Si Si O Si O O O Si Si O O O O Si Si O O O O Si O O O O O Si O Si Si O Si O O O O Si O O O O O O O O Si O Si Si Si O O Si O O O O O Hf O O O O O O Hf Hf Hf Hf O Hf Hf O O O O O O O Hf O Hf O O O O O O Hf O Hf Hf O O Hf O Hf O O O O O Hf Hf Hf O O Hf O O O Hf O O O Hf Hf O O Hf O O O O Hf Hf O O Ce O O Ce O O O O O O O O O Ce Ce O Ta O O Ce Ce O Ta O O", "tags": "1001110011011110011100101001010001101000000101000011000101100111111101012112212121111221111122222121122112221122212211111111222211122122121122221111111111111111111111111", "positions_angstrom": [[0.776, 2.92, 17.122], [4.109, 6.675, 7.587], [1.584, 4.051, 8.111], [2.369, 6.425, 12.21], [6.638, 3.425, 10.815], [9.69, 5.112, 12.751], [2.352, 7.379, 5.834], [8.678, 5.124, 7.728], [3.544, 2.136, 10.169], [8.967, 3.551, 9.814], [1.629, 8.667, 6.555], [3.958, 3.91, 16.181], [8.538, 1.391, 11.172], [1.126, 9.269, 9.552], [5.7, 10.471, 12.937], [1.655, 8.47, 8.181], [7.398, 9.168, 8.644], [0.95, 7.108, 11.871], [6.14, 10.003, 14.467], [2.569, 3.353, 12.295], [3.836, 0.393, 6.412], [2.869, 3.189, 7.643], [4.151, 3.285, 14.674], [0.127, 3.354, 7.946], [5.808, 7.071, 12.473], [7.943, 5.652, 6.364], [7.91, 9.407, 5.544], [1.12, 8.098, 10.638], [6.96, 10.434, 7.723], [2.202, 10.428, 9.794], [5.672, 6.67, 8.007], [6.789, 10.482, 6.103], [5.194, 10.15, 5.862], [10.214, 10.098, 9.804], [4.758, 8.14, 11.842], [5.534, 3.272, 6.769], [8.973, 10.333, 10.866], [0.074, 8.82, 6.067], [6.182, 8.06, 8.703], [6.534, 6.389, 6.676], [7.602, 4.289, 5.491], [2.514, 9.981, 6.16], [3.943, 3.288, 6.413], [4.731, 10.355, 10.451], [9.007, 8.393, 6.269], [4.591, 9.74, 11.942], [3.984, 0.674, 8.018], [2.973, 6.073, 6.581], [8.116, 2.613, 7.394], [3.692, 1.853, 5.658], [8.794, 3.798, 12.357], [1.867, 4.156, 9.734], [9.042, 3.619, 8.242], [3.614, 4.779, 5.759], [7.008, 1.477, 5.458], [6.36, 5.993, 11.416], [8.846, 6.849, 5.717], [-0.084, 5.887, 11.51], [4.929, 5.193, 16.264], [8.65, 8.45, 7.868], [5.913, 5.393, 8.975], [3.618, 0.65, 9.58], [5.475, 0.629, 15.44], [8.194, 2.98, 11.086], [2.99, 3.536, 10.737], [5.812, 4.805, 10.482], [7.057, 7.982, 12.915], [4.26, 4.559, 10.823], [7.038, 2.917, 6.228], [7.709, 9.627, 10.136], [1.665, 5.462, 7.332], [2.672, 0.663, 18.376], [-0.055, 6.393, 24.545], [2.448, 4.547, 16.039], [2.082, 8.221, 20.488], [7.586, 8.134, 22.536], [4.865, 1.139, 22.731], [8.783, 6.26, 13.43], [7.63, 2.883, 24.491], [-0.038, 0.543, 18.2], [-0.06, 2.893, 24.55], [1.398, 0.98, 16.883], [8.993, 6.761, 16.924], [1.05, 4.922, 17.618], [-0.151, 3.204, 15.358], [-0.062, 9.896, 24.551], [6.338, 4.634, 24.118], [4.774, 7.008, 19.286], [8.834, 8.581, 18.059], [8.022, 6.247, 18.587], [8.579, 10.012, 20.693], [3.481, 2.996, 20.867], [7.586, 4.632, 22.533], [7.63, 9.879, 24.497], [4.865, 4.639, 22.728], [1.088, 8.144, 24.122], [-0.385, 1.141, 22.734], [-0.436, 1.062, 20.102], [2.336, 8.15, 22.535], [9.522, 8.015, 15.36], [2.895, 6.994, 15.033], [7.586, 1.131, 22.538], [4.865, 8.142, 22.73], [1.541, 1.938, 14.913], [2.738, 0.989, 20.409], [-0.387, 8.144, 22.735], [3.75, 2.89, 23.017], [6.336, 8.134, 24.121], [1.041, 10.088, 20.458], [9.038, 2.758, 20.945], [1.086, 1.144, 24.125], [7.635, 6.378, 24.491], [9.001, 2.888, 23.02], [1.099, 2.346, 20.305], [5.189, 2.887, 24.545], [2.381, 9.895, 24.496], [9.05, 1.828, 15.699], [8.338, 1.485, 18.864], [1.548, 4.518, 20.568], [8.129, 8.047, 19.953], [4.65, 3.402, 19.284], [1.124, 6.487, 20.516], [0.396, 7.861, 13.225], [6.858, 0.966, 20.044], [2.336, 4.642, 22.532], [2.386, 6.394, 24.486], [2.383, 2.897, 24.494], [9.003, 6.388, 23.019], [9.728, 4.86, 16.404], [2.912, 10.292, 15.915], [0.627, 6.877, 17.161], [8.999, 9.891, 23.023], [6.334, 1.134, 24.122], [5.126, 6.227, 13.696], [5.192, 6.388, 24.542], [3.753, 6.391, 23.014], [3.172, 8.276, 18.777], [-0.385, 4.639, 22.734], [6.212, 8.158, 19.923], [5.116, 7.782, 17.299], [1.09, 4.641, 24.12], [3.748, 9.891, 23.021], [5.188, 9.887, 24.549], [2.336, 1.148, 22.539], [2.887, 5.088, 13.68], [8.78, 6.435, 20.941], [5.262, 8.678, 14.81], [8.178, 4.528, 20.021], [0.293, 10.066, 15.95], [2.66, 4.627, 18.904], [6.576, 10.358, 18.203], [7.249, 6.768, 15.783], [4.25, 2.858, 17.348], [3.2, 10.222, 12.65], [3.578, 9.773, 20.969], [9.218, 9.57, 12.268], [5.517, 5.165, 19.194], [8.643, 10.585, 16.964], [1.388, 8.283, 15.497], [3.69, 6.685, 20.892], [8.82, 8.212, 13.605], [6.474, 2.942, 20.075], [7.726, 9.726, 14.702], [4.55, 10.123, 17.647], [3.451, 1.203, 14.184], [0.323, 4.537, 13.788], [5.444, 6.933, 15.645], [4.825, 1.158, 19.522], [-0.072, 4.559, 19.263]]}, "run_times": ["melt and quench of 2 cells with the learned potential PET-MAD, 64 runs (169 atoms): 2,068 to 5,326 s each on 4 vCPUs (AMD EPYC, Intel Xeon).", "r²SCAN relaxation, 127 runs (169 atoms): 461 to 5,617 s each on 16 vCPUs (AMD EPYC, Intel Xeon).", "HSE06 single point, 4 runs (169 atoms): 771 to 1,297 s each on 16 vCPUs (AMD EPYC, Intel Xeon)."]}